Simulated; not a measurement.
{"formula": "K3SbO4", "space_group": "P2/c", "property": "electric field gradients and quadrupole couplings", "method": {"name": "r²SCAN", "program": "dft", "known_error": "In our tests on 74 crystals, 83 quadrupole couplings of various elements lay typically 10% from the measured ones, and within 25% four times in five, though small ones can be far off."}, "notes": ["The gradients are for atoms at rest. Vzz is the tensor's principal value of largest size. A coupling is the size of eQVzz/h, for the isotope's tabulated quadrupole moment Q (Stone, IAEA, INDC(NDS)-0833, 2021). A site's number counts its element's sites in the structure's order.", "Spin–orbit coupling is left out, which can move the gradients at and beside Sb. In our tests it moved some heavy elements' by next to nothing, and Bi's in Bi₂Se₃ by over half.", "The remaining notes are on the crystal's structure and ground state.", "A real form can lie above another if it is made at high pressure or temperature. DFT can also misrank two forms, as r²SCAN puts rutile above anatase, and hcp Co above bcc.", "The gap in r²SCAN is typically 20 to 30% too narrow, by our tests."], "caution": "Some of these results are doubtful; see the notes after them.", "values": {"sites": {"K1": {"Vzz_1e21_V_per_m2": -7.37, "asymmetry": 0.35, "isotope": "39K", "quadrupole_coupling_size_MHz": 10.7, "highest_NQR_line_MHz": 5.48}, "K2": {"Vzz_1e21_V_per_m2": -7.56, "asymmetry": 0.26, "isotope": "39K", "quadrupole_coupling_size_MHz": 11.0, "highest_NQR_line_MHz": 5.57}, "K3": {"Vzz_1e21_V_per_m2": -4.47, "asymmetry": 1.0, "isotope": "39K", "quadrupole_coupling_size_MHz": 6.51, "highest_NQR_line_MHz": 3.76}, "Sb": {"Vzz_1e21_V_per_m2": 10.5, "asymmetry": 0.32, "Vzz_axis": "towards a neighbouring O", "isotope": "121Sb", "quadrupole_coupling_size_MHz": 138, "highest_NQR_line_MHz": 40.6}, "O1": {"Vzz_1e21_V_per_m2": 11.2, "asymmetry": 0.09, "isotope": "17O", "quadrupole_coupling_size_MHz": 6.96, "highest_NQR_line_MHz": 2.08}, "O2": {"Vzz_1e21_V_per_m2": -8.97, "asymmetry": 0.98, "isotope": "17O", "quadrupole_coupling_size_MHz": 5.55, "highest_NQR_line_MHz": 1.47}}}, "structure": {"cell": {"a": 6.543, "b": 7.357, "c": 5.671, "beta": 108.36}, "sites": [["K", "2e", 0, 0.1058, 0.25], ["K", "2e", 0, 0.6173, 0.25], ["K", "2f", 0.5, 0.3904, 0.25], ["Sb", "2f", 0.5, 0.8863, 0.25], ["O", "4g", 0.2914, 0.2958, 0.5705], ["O", "4g", 0.3322, 0.0877, 0.0071]], "relaxed_in": "r²SCAN", "starting_structure": "a calculated one from the Materials Project"}, "ground_state": {"method": "r²SCAN", "program": "dft", "energy_above_hull_meV_per_atom": 37, "magnetic_order": "none"}, "notes_on_the_results": {"notes": ["By Löwdin's projections, Sb's p orbital along the axis of Vzz holds 0.61 electrons, and the two across it 0.62 each on average. These counts move charge from anions to cations, so they compare only between sites with like neighbours, and to about 0.03 electron. In our tests an imbalance of under 0.2 electron followed the gradient poorly.", "Where the asymmetry is near 1, Vzz's sign and axis say little.", "The remaining notes are on the crystal's structure and ground state.", "The crystal lies 37 meV per atom above another structure of this formula, one built by analogy with a form of K₃BiO₄, in space group P-1."]}, "run_times": {"this_property": ["r²SCAN single point with electric field gradients (16 atoms, 144 k-points): 7 s on 16 vCPUs (AMD EPYC).", "r²SCAN single point (16 atoms, 144 k-points): 10 s on 16 vCPUs (AMD EPYC).", "Together these used 4.5 vCPU-minutes."]}}